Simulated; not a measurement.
{"formula": "K3CuS2", "space_group": "R-3c", "property": "lattice thermal conductivity", "of": {"temperature_K": 300}, "method": {"name": "the phonons' Boltzmann equation with three-phonon, four-phonon and isotope scattering, and wave-like tunnelling between branches, on forces from r²SCAN+rVV10", "program": "The DFT code, phono3py 4.13 and FourPhonon 1.3, with our own scripts for the force constants", "known_error": "In our test of r²SCAN near 300 K on 44 crystals that are bonded in three dimensions, it lay typically 13% above single crystals' measured values and 50% above polycrystals', and one in ten was off by a factor of 2."}, "notes": ["The crystal is taken as perfectly ordered, and any mixing of its elements on one kind of site, as in a solid solution, would usually lower the conductivity, and greatly if their masses differ widely.", "The conductivity is a mean over directions, for the perfect lattice as it is at 0 K, whether or not that survives to this temperature.", "The force constants were fitted to the forces in 90 randomly displaced supercells, with Born charges found by perturbation theory with r²SCAN.", "The strongest bonds set the cubic forces' share, which says little of a loosely held atom.", "The carriers' medians are weighted by the heat that each mode carries, and that of the free path needn't be the product of the other two. These medians follow whichever modes still carry the heat, so more scattering can raise them.", "Branches are counted from the lowest at each wavevector.", "The phonons' mesh has 735 wavevectors, and a listed mode's share of the heat is that of all its equivalent wavevectors together. The modes nearest Γ also stand for the longer waves that the mesh misses, so their shares, and those of the lowest frequencies, depend on the mesh.", "Tunnelling between branches is in the conductivity, and is left out of the shares of the heat and of the medians.", "Wavevectors q are in the reciprocal axes of the conventional cell.", "The remaining notes are on the crystal's structure and ground state.", "r²SCAN+rVV10 puts Cu's and Ag's filled d levels too high, so such a compound's gap is typically 0.6 to 1.1 eV too narrow, and can close."], "caution": "The crystal's structure or ground state is in some doubt; see the notes after the results.", "values": {"conductivity_W_per_m_K": 1.9, "conductivity_by_axis_W_per_m_K": {"a": 1.7, "b": 1.7, "c": 2.2}, "isotopically_pure_conductivity_W_per_m_K": 1.9, "conductivity_in_100_nm_grains_W_per_m_K": 1.4, "conductivity_by_axis_within_one_100_nm_grain_W_per_m_K": {"a": 1.2, "b": 1.2, "c": 1.6}, "frequency_below_which_heat_is_carried_in_100_nm_grains_cm-1": {"50%": 44, "90%": 105}, "percent_of_heat_by_the_lowest_three_branches_in_100_nm_grains": 67, "lattice_thermal_diffusivity_mm2_per_s": 1.4, "isochoric_heat_capacity_MJ_per_m3_K": 1.32, "heat_carriers": {"median_free_path_nm": 27, "median_speed_km_per_s": 2.0, "median_lifetime_ps": 11, "percent_of_heat_capacity_that_carries_half_the_heat": 0.98}, "frequency_below_which_heat_is_carried_cm-1": {"50%": 34, "90%": 85}, "percent_of_heat_by_frequency_cm-1": {"0 to 20": 21, "20 to 40": 35, "40 to 60": 22, "60 to 80": 10, "80 to 100": 4, "100 to 120": 3, "120 to 140": 2, "over 140": 3}, "percent_of_heat_by_branch": {"1": 21, "2": 30, "3": 26, "4": 4, "5": 2, "6": 3, "7 to 36": 14}, "modes_that_carry_the_most_heat": [{"branch": 3, "at": "q = (1/7, 0, 0)", "equivalent_wavevectors": 6, "frequency_cm-1": 25, "speed_km_per_s": 3.7, "lifetime_ps": 32, "percent_of_heat": 5.1}, {"branch": 2, "at": "q = (1/7, 0, 0)", "equivalent_wavevectors": 6, "frequency_cm-1": 13, "speed_km_per_s": 2.0, "lifetime_ps": 76, "percent_of_heat": 3.4}, {"branch": 2, "at": "q = (0, 1/7, 1/5)", "equivalent_wavevectors": 6, "frequency_cm-1": 17, "speed_km_per_s": 2.3, "lifetime_ps": 68, "percent_of_heat": 3.3}, {"branch": 3, "at": "q = (0, 0, 1/5)", "equivalent_wavevectors": 2, "frequency_cm-1": 18, "speed_km_per_s": 4.6, "lifetime_ps": 70, "percent_of_heat": 3.2}, {"branch": 2, "at": "q = (1/7, 0, 1/5)", "equivalent_wavevectors": 6, "frequency_cm-1": 17, "speed_km_per_s": 2.3, "lifetime_ps": 62, "percent_of_heat": 3.1}, {"branch": 3, "at": "q = (1/7, 0, 1/5)", "equivalent_wavevectors": 6, "frequency_cm-1": 29, "speed_km_per_s": 3.8, "lifetime_ps": 20, "percent_of_heat": 2.6}, {"branch": 3, "at": "q = (0, 1/7, 1/5)", "equivalent_wavevectors": 6, "frequency_cm-1": 29, "speed_km_per_s": 3.7, "lifetime_ps": 19, "percent_of_heat": 2.4}, {"branch": 1, "at": "q = (1/7, 0, 0)", "equivalent_wavevectors": 6, "frequency_cm-1": 12, "speed_km_per_s": 1.9, "lifetime_ps": 51, "percent_of_heat": 2.0}], "heat_capacity_weighted_anharmonic_linewidth_percent_of_frequency": 3.1, "cubic_forces_at_classical_thermal_displacements_percent_of_harmonic": 27, "four_phonon_percent_of_heat_carrying_phonons_scattering": 9, "tunnelling_percent_of_conductivity": 9}, "structure": {"cell": {"a": 8.541, "c": 16.973}, "sites": [["K", "18e", 0.2798, 0, 0.25], ["Cu", "6b", 0, 0, 0], ["S", "12c", 0, 0, 0.1248]], "relaxed_in": "r²SCAN+rVV10", "starting_structure": "a calculated one, made by putting other elements into a structure from the Materials Project or the Crystallography Open Database and relaxing it with the learned potential PET-OMat"}, "ground_state": {"method": "r²SCAN+rVV10", "program": "dft", "energy_above_hull_meV_per_atom": 0, "magnetic_order": "none"}, "notes_on_the_results": {"notes": ["The conductivity would be 10% higher without four-phonon scattering, and unchanged in the relaxation-time approximation.", "Our own correction for the longest sound waves, which phono3py's mesh samples poorly, gives 11% of the conductivity.", "The grains' walls are taken to scatter every phonon. The conductivity in grains includes 0.16 W/(m K) of tunnelling, which was calculated again with the walls' scattering added to the modes' widths. The values by axis within one grain include tunnelling.", "Tunnelling isn't calculated again for the mean values without four-phonon scattering and with one isotope of each element, but is held at 0.16 W/(m K).", "By the fitted force constants, the lowest optical mode at Γ is 77 cm⁻¹, moving the atoms mostly perpendicular to c, with 58% of its kinetic energy on Cu, 28% on K and 13% on S; and the lowest mode of the waves that double the cell, at q = (0, 1/2, 1), is 44 cm⁻¹, with 39% of its kinetic energy on Cu, 38% on K and 23% on S. A mode can be low because its atoms are heavy, so these shares needn't show which atom is held most loosely.", "A separate calculation of its harmonic spectrum, by frozen waves, found no imaginary mode at its own wavevectors.", "The remaining notes are on the crystal's structure and ground state.", "Learned potentials relaxed some other structures of this formula and put them higher, and DFT didn't calculate them, so one may still be lower."]}, "run_times": {"this_property": ["Drawing of randomly displaced supercells: 1 s on 4 vCPUs (AMD EPYC).", "r²SCAN+rVV10 single point, 94 runs: from 7 s (36 atoms, 6 k-points) to 53 s (60 atoms, 6 k-points) on 16 vCPUs, summing to 26 min.", "r²SCAN DFPT permittivity and Born charges with their ground state (12 atoms, 50 k-points, further k-points of its own for the field's response): 17 s on 16 vCPUs (AMD EPYC).", "phono3py and FourPhonon, phonon Boltzmann transport with three-phonon scattering and randomly sampled four-phonon processes, after a fit of force constants to given forces (12 atoms, 735 three-phonon q-points): 4.0 min on 16 vCPUs (Intel Xeon).", "Together these used 8.0 vCPU-hours."]}}